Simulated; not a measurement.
{"film": "Mo", "face": "Mo(111)", "precursor": "MoO2I2", "co_reactants": ["O2", "H2"], "about": "A calculated cycle of thermal atomic layer deposition (ALD), in growth on one face of the film itself, so it says nothing of nucleation on another material. Its values are calculated, and use a measurement only where they say so. The precursor and the process may never have been tried, and volatility wasn't calculated. * marks an adsorbed species, (g) a gas and (s) a solid. Formulas show which atoms are joined, and no multiple bonds.", "caveat": "In rev-vdW-DF2's tests of this slab with Cl, CO and an adatom, a finer k-mesh than the energies' moved an energy of adsorption by up to 0.03 eV (1.5%), a wider cell (where the site was the same) by 0.010 eV (0.6%), and more held layers by 0.06 eV (3.7%), where the percentages are of those energies' mean size.", "series": ["Thermal ALD on Mo(111) with O2 and then H2, in which the metal's precursor changes", "Thermal ALD on Mo(111) from MoO2I2, in which the co-reactant changes", "Thermal ALD from MoO2I2 and O2 and then H2, in which the film or its face changes"], "conditions": "MoO2I2 at 10 Pa for 2 s, then O2 at 100 Pa for 10 s, then H2 at 100 Pa for 10 s, each followed by 5 s in vacuum.", "method": {"slab": "The slab was cut from the crystal at rev-vdW-DF2's lattice (a = 3.149 Å), and is 9.7 Å thick, with its lowest 50% of atoms held. In rev-vdW-DF2 its surface energy is 8% above that of the lowest face that was tried, (110).", "dft": "Plane-wave PAW DFT in our DFT code. Each adsorbed fragment and each step was calculated alone on a slab about 11 to 14 Å wide. Learned potentials proposed poses and paths, and rev-vdW-DF2 gave the structures and the adsorbates' harmonic vibrations. r²SCAN+rVV10, optB88-vdW and RPBE are single points on those. optB88-vdW is close kin to rev-vdW-DF2, so their agreement shows little. RPBE has no dispersion, and can leave a molecule unbound on those structures, which acts as a false barrier to its landing, so its kinetics means little for bulky precursors.", "network": "The steps were listed by rule: the loss of each ligand, the scissions of small fragments, chosen transfers of H and of ligands, and the ways to volatile products. A step outside that list may be faster. A metal complex or silane that any of our cycles doses is taken only in the pose in which it lands, even where a step makes it on the face. Some have a form that is lower by 0.2 to about 2 eV, so such a step can be far too slow.", "rates": "Harmonic transition-state theory, on the adsorbates' own modes less a saddle's lowest, with those under 50 cm⁻¹ raised to that, and ideal gases with their full entropy. There's no tunnelling, and equivalent paths count once. Diffusion and a molecule's landing in its adsorbed state are assumed to have no barrier. An atom joins or leaves a solid, with no barrier, as a bare adatom. On a flat face a lone one usually lies well above the solid, so the last ligand may leave more easily at a real step or island. A metal atom can also do so with one of the face's O, as at a kink, and in a further run with one halogen. Either can give etching, which may or may not be real. Where DFT's layers of a compound film's own elements, or of Al or Zn, gather into islands, atoms also pass straight between those and the solids, which can speed etching as well as growth, though a step's values are a lone adatom's. Other atoms first have to leave theirs.", "simulation": "Our own mean-field rate equations, with 15 sites a nm² and nothing fitted to measurements, ran from the clean face for up to 100 cycles. Residues can go on building up for thousands, so even a growth that isn't marked as still changing may later fall, or stop. By-products never return, one with a metal, Si or B but no C or H leaves no faster than its vapour pressure in that functional allows (where it isn't also a reactant, and the calculated solids and 100 Pa of O2 can make it up; RPBE's is often many powers of ten above the others', and can give false etching), and the face keeps its structure. In a cycle, residues stay on top and block the face, and a solid that their chemical potentials favour is only noted. The precursor was also run by itself, on the steps that all its cycles on this face share, and once more with its metal's carbides, nitrides, oxides and phosphides free to grow and one atomic layer of the film within reach. Any carbon of its own can also become graphite, with no barrier, in a third such run, and in no other. In those three its own O, and its N except on a nitride, are crowded as its other fragments are. No other solid has a surface of its own, so the model can miss the growth of an oxide that ends a real window. The cycles ended sooner only where they repeated exactly, or were very slow to integrate. Any others are marked as still changing if their deposit varied by over 5% plus 0.005 atoms a nm² in the last 30, unless they swing. A swing's mean can depend on the time steps. Bare foreign adatoms that are under 1e-20 a site name no solid, unless the face also holds islands of them, or bare carbon chains. A gas whose solids weren't calculated is assumed to have another halide's vapour pressure: MoOI4 takes MoOBr4's. In rev-vdW-DF2 at 300 °C, 37 pairs of one metal's like chlorides, bromides and iodides, of which at least one was under 100 Pa, differed by a mean 0.8 powers of ten (6% of the free energy of vaporisation), and Mo's and Rh's fluorides by up to 4.", "crowding": "A fragment's binding weakens as in DFT's layers of it, or of one with the same two or more atoms other than H, and steeply beyond the densest, which a small cell can make too sharp for a large ligand. Any other, and NH3, is raised by the layer's spreading pressure times its van der Waals footprint, and if it's volatile by at most its binding. Any attraction in DFT's layers is left out, unless single atoms gather into islands. A gas with a calculated vapour pressure counts as volatile above 1e-4 Pa, a sharp switch that can itself start or stop the growth. Only this cycle's own layers lend their curves, so another cycle on this face may crowd the same fragment differently. A molecule that may lie on top of the layer takes almost no room, so one that evaporates slowly can pile up past a layer. A metal complex's saddle is raised as its reactants are, and any other by the mean of its two sides. There are no hydrogen bonds between unlike species, so NH3 and H2O are hindered too much. In 5678 of our rev-vdW-DF2 calculations of a fragment or a saddle in a layer of another, made after this rule was chosen, the mean rise was 0.52 eV, and 0.80 eV by this rule, whose mean error was 0.50 eV (77% of the rises' mean size). 40% of those layers were of O, CO, Cl or F, and 75% on pure metals. A full layer can jam, since a step's products need their whole size in it, which can give a false lack of growth. Growth can be very sensitive to those sizes: making one residue 7% smaller cut one cycle's a hundredfold, and giving fragments that differ only in H their own sizes, in place of one, moved some onsets by over 200 K, in several functionals alike. The model also assumes that H crowds only H, that bare metal atoms crowd only each other, that a co-reactant's own O, N, halogen, Si, B, Al or Zn species crowd only each other (but for O beside a halide or oxide precursor), and that all the rest crowd each other. In DFT's layers those groups do crowd each other. The assumption stands in for a real layer's defects and for reactions on top of it, so the groups' amounts can add up to more than a real face holds. One further run has a single group. MoO and MoOH take MoO2's curve, scaled by their footprints."}, "checks_against_measurements": ["This model missed our pass mark against published processes (70% of each outcome right, and temperatures within 50 K, better than guessing their median and 75% in order). So did an earlier version, whose cases guided its changes. It ran at its own doses, on flat faces, and is fitted to no case, but wasn't built blind to any. Growth counted, self-limited or not, at any temperature that the paper tried, unless one foreign solid stayed favoured. The figures are rev-vdW-DF2's. Its new cases are too few for a pass. Of 6 processes that grew the metal, it grew it in 3, but all of those are just old cases with one more dose. In 6 that grew an oxide or a nitride, it grew no metal, but nothing else either. For 7 precursors, its temperatures of decomposition were a mean 219 K from the published ones (42% of the absolute temperature; +162 K with its sign), or 120 K (23%; +40 K) if their carbon can become graphite, against 85 K for guessing their median. Many of the published ones are only upper bounds, and one is disputed. On the old cases, which are no test of the changes, it grew the metal in 19 of the 24 that did (RPBE in 4, and rev-vdW-DF2 in 2 if every adsorbate crowds every other), and wrongly in 3 of the 11 that didn't. It was off by 78 K (16%; +58 K) in 18 lowest reported temperatures of growth, against 47 K for guessing, and by 267 K (50%; +255 K) in 8 of decomposition, or 126 K (24%; +37 K) with graphite, against 86 K. Temperatures outside 50 to 650 °C count as those ends, and without graphite 9 of the 15 precursors didn't decompose below 650 °C. Most of the processes that grew the metal burn the ligands of Ru, Rh or Ir, and none confirms the model's growth from a chloride, or of a silicide or an aluminide.", "The model also missed our pass mark on published processes for Co, Cu, Ni, Pt, W and four nitrides, with no silicide or aluminide among them. They were listed beforehand, but the model was then changed after runs on closely related cycles, and a few weren't calculated. In rev-vdW-DF2 it grew the metal in 13 of 15 that did (7 if every adsorbate crowds every other, and 4 in RPBE), though two of those were only a Cu precursor's own decomposition. The count stayed at 13 until more of nitrogen's steps were added, which made it 14, but that came after these results had been seen, so the gain is no test. It grew the metal in just 2 of 12 more that had been set aside as poorer tests. It grew a conducting nitride in 2 of 10 that did, and only from 450 °C. Of 28 that gave an oxide, another nitride or nothing, it wrongly grew the conductor in 11 (4 with that crowding), and nothing in 14. With O₂ or O₃ as the only co-reactant, all 12 processes of Co, Cu, Ni and W really gave oxides, but it gave the metal in 7. It was off by a mean 122 K (23% of the absolute temperature; +89 K with its sign) in 11 lowest reported temperatures of growth, most of all on the nitrides, against 79 K for guessing their median. In 11 temperatures of decomposition, many only bounds and none on Cu or Ni, it was off by 264 K (51%; +264 K), or 135 K (26%; +84 K) with graphite, against 66 K. Those figures count as 650 °C the 2 that didn't grow below that, and the 7 that didn't decompose (1 with graphite).", "Against the tabulated enthalpies of 26 whole reactions of 12 precursors (halides, carbonyls and RuO₄), for each molecule of precursor, the mean absolute error was 1.57 eV (47% of the mean size) in rev-vdW-DF2, 1.59 (47%) in r²SCAN+rVV10, 1.94 (57%) in optB88-vdW and 1.76 (52%) in RPBE. Every one was too far uphill in every method, so the methods' spread doesn't show this error. VASP repeated three of them in all but RPBE, and was a further 0.05 to 0.36 eV uphill (2% to 13% of the error). In rev-vdW-DF2, 93 differences between them of over 0.3 eV (5.1 on average) were 15% off, and 95% had the right sign. So rev-vdW-DF2 missed our pass mark (0.5 eV and 15%). For 3 that burn two precursors' ligands, the mean absolute error was 5.53 eV (8.9% of the mean size) in rev-vdW-DF2, 4.46 (7.1%) in r²SCAN+rVV10, 5.67 (9.1%) in optB88-vdW and 4.88 (7.8%) in RPBE. So rev-vdW-DF2 missed our pass mark (the same).", "Against 15 barriers of small molecules on Ru, Rh, Ir and NiAl, derived from measurements (three are those of functionals that match molecular beams, one of them RPBE), the mean absolute error was 0.41 eV (46% of the mean size) in rev-vdW-DF2, 0.50 (55%) in r²SCAN+rVV10, 0.35 (39%) in optB88-vdW and 0.16 (18%) in RPBE. On average rev-vdW-DF2 put the 7 from the gas 0.56 eV (77%) too low, the 5 splittings on the surface 0.29 eV (31%) too low and the 3 recombinations 0.28 eV (22%) too high. In rev-vdW-DF2, 29 differences between them of over 0.2 eV (0.87 on average) were 58% off, and 86% had the right sign. So rev-vdW-DF2 missed our pass mark (0.2 eV and 25%, with differences under 50% off and 85% right in sign). RPBE met it. Trends between faces are barely tested. No measured case had a halogen, a precursor or a large ligand, or was on Mo or a silicide.", "Against 9 binding energies of H, O and small molecules on Ru, Rh and Ir, derived from measurements, the mean absolute error was 0.33 eV (29% of the mean size) in rev-vdW-DF2, 0.49 (43%) in r²SCAN+rVV10, 0.33 (29%) in optB88-vdW and 0.29 (25%) in RPBE. In rev-vdW-DF2, all of them were too strong. RPBE's error is mostly that of NH₃ and two alkanes, which it binds too weakly or not at all. In rev-vdW-DF2, 7 differences between them of over 0.2 eV (0.61 on average) were 25% off, and 100% had the right sign. So rev-vdW-DF2 missed our pass mark (0.2 eV and 25%, with differences under 50% off and 85% right in sign). Trends between faces are barely tested. No measured case had a halogen, a precursor or a large ligand, or was on Mo or a compound."], "this_network": {"fragments": 26, "steps": {"with a saddle": 30, "with no saddle on their lowest proposed path": 3, "with an estimated top": 1, "dropped, since a fragment of theirs falls apart by itself": 7, "left out for want of a value": 1}, "layers": 6, "left_out": ["H2* + I* → HI* + H*"]}, "how_steps_are_given": "Each functional's list is the reaction energy and the barrier (electronic, in eV), and log10 of the rate constant per second at 200, 300 and 400 °C. All are for the bare face, and count from reactants that lie apart, so crowding changes them. A rate is the constant times each reactant's coverage, and a landing's is for one site at its dose's pressure. The bonds and the prefactor are rev-vdW-DF2's, and the prefactor goes with the electronic barrier at 300 °C. The lists of fastest steps rank only scissions, chosen transfers and desorption, and not additions or most other reverse steps, which may be faster.", "cycle": {"simulation": "rev-vdW-DF2's at 400 °C", "outcome": "self-limited growth; the precursor by itself deposits more if its residues can form MoO2", "its last cycle's balance for each Mo atom, to two figures, without traces but with side reactions, which an endless supply of gas can make huge": "MoO2I2(g) + 3 H2(g) + 0.52 O2(g) → Mo(s) + 0.99 I2(g) + 3 H2O(g)", "doubt": "For its gases to leave at 400 °C, the model's crowding has to weaken their binding: I2's by at least 3.1 eV. On a real face they may stay, or react in another way.", "route": "One closed route along that cycle's net flows, for one unit of Mo. Others run beside it, so its net reaction needn't be the balance. On balance this route takes up no O2.", "net": {"reaction": "MoO2I2(g) + 2 H2(g) → Mo(s) + I2(g) + 2 H2O(g)", "electronic energy, and free energy at 200, 300 and 400 °C with each gas at 1 bar, in eV": {"rev-vdW-DF2": [0.59, 0.87, 0.86, 0.85], "r²SCAN+rVV10": [0.51, 0.79, 0.77, 0.77], "optB88-vdW": [0.87, 1.15, 1.13, 1.13], "RPBE": [0.9, 1.18, 1.17, 1.16]}, "agreement": "The functionals agree on the sign at 300 °C, where they differ by up to 0.40 eV, or 41% of its mean size.", "by_other_methods": {"about": "Enthalpy at 298 K, partly from measurement. The gases and the solid's free atoms are in each method, in Gaussians, with rev-vdW-DF2's vibrations. The atoms condense by their elements' measured enthalpies of sublimation (CRC Handbook, 2000), and a compound forms from its elements in rev-vdW-DF2. It has no spin–orbit coupling, whose lowering of a heavy atom would put deposition further downhill. No rate or simulation uses it. Against the tabulated enthalpies of 12 reductions of gaseous halides and oxides by H₂, the mean absolute error was 0.46 eV (20% of the mean size) in ωB97M-V, 0.55 (23%) in ωB97M(2) and 0.35 (15%) in CCSD(T). So ωB97M-V missed our pass mark (0.5 eV and 15%). On the 26 reactions by which the slabs' methods were checked, the mean absolute error was 0.72 eV (21% of the mean size) in ωB97M-V, 0.85 (25%) in ωB97M(2) and 0.32 (9.4%) in CCSD(T). On the 3 that burn ligands, the mean absolute error was 1.68 eV (2.7% of the mean size) in ωB97M-V, 1.68 (2.7%) in ωB97M(2) and 0.32 (2.1%) in CCSD(T) (on the 1 that gave a value). No scored case had Rh or Ir.", "enthalpy_at_25_°C_eV": {"CCSD(T)": -0.32, "ωB97M-V": -1.05, "ωB97M(2)": 0.18}}}, "doses": [{"dose": "MoO2I2", "sum": "MoO2I2(g) → MoO2* + I2(g)", "steps": [{"step": "MoO2I2(g) → MoO2I2*", "rev-vdW-DF2": [-7.29, 0.0, 3.6, 3.6, 3.5], "r²SCAN+rVV10": [-8.03, 0.0, 3.6, 3.6, 3.5], "optB88-vdW": [-7.18, 0.0, 3.6, 3.6, 3.5], "RPBE": [-5.27, 0.0, 3.6, 3.6, 3.5]}, {"step": "MoO2I2* → MoO2I* + I*", "rev-vdW-DF2": [-0.15, 0.49, 7.0, 7.9, 8.6], "r²SCAN+rVV10": [-0.19, 0.58, 6.1, 7.1, 7.9], "optB88-vdW": [-0.16, 0.53, 6.6, 7.6, 8.3], "RPBE": [-0.24, 0.5, 6.9, 7.8, 8.5], "bonds_at_the_saddle": "Mo–I 4.34 Å", "log10_prefactor": 12.2}, {"step": "MoO2I* → MoO2* + I*", "note": "Its lowest proposed path had no saddle. Any further barrier is the height of a pose on that path over the lowest one.", "rev-vdW-DF2": [-0.42, 0.0, 13.0, 13.1, 13.1], "r²SCAN+rVV10": [-0.47, 0.0, 13.0, 13.1, 13.1], "optB88-vdW": [-0.42, 0.0, 13.0, 13.1, 13.1], "RPBE": [-0.37, 0.0, 13.0, 13.1, 13.1], "log10_prefactor": 13.1}, {"step": "2 I* → I2(g)", "note": "No minimum was found for I2*, whose pieces stand for it.", "rev-vdW-DF2": [5.34, 5.34, -40.7, -31.0, -24.1], "r²SCAN+rVV10": [5.93, 5.93, -47.1, -36.2, -28.6], "optB88-vdW": [5.34, 5.34, -40.8, -31.0, -24.2], "RPBE": [4.43, 4.43, -31.1, -23.0, -17.4], "log10_prefactor": 15.9}]}, {"dose": "H2", "sum": "MoO2* + 2 H2(g) → Mo(s) + 2 H2O(g)", "steps": [{"step": "MoO2* → MoO* + O*", "rev-vdW-DF2": [0.47, 1.13, 1.3, 3.4, 4.8], "r²SCAN+rVV10": [0.54, 1.25, 0.0, 2.3, 3.9], "optB88-vdW": [0.49, 1.12, 1.4, 3.5, 4.9], "RPBE": [0.42, 0.93, 3.4, 5.1, 6.3], "bonds_at_the_saddle": "Mo–O 2.90 Å", "log10_prefactor": 13.3}, {"step": "H2(g) → H2*", "times": "2", "rev-vdW-DF2": [-0.22, 0.0, 5.8, 5.7, 5.7], "r²SCAN+rVV10": [-0.3, 0.0, 5.8, 5.7, 5.7], "optB88-vdW": [-0.19, 0.0, 5.8, 5.7, 5.6], "RPBE": [-0.03, 0.0, 4.2, 4.3, 4.4]}, {"step": "MoO* → Mo(s) + O*, as at a kink, with no saddle by assumption", "reaction_energy_eV": {"rev-vdW-DF2": -0.01, "r²SCAN+rVV10": -0.02, "optB88-vdW": 0.01, "RPBE": 0.3}}, {"step": "H2* + O* → OH* + H*", "times": "2", "rev-vdW-DF2": [-0.28, 0.48, 7.8, 8.6, 9.2], "r²SCAN+rVV10": [-0.41, 0.49, 7.7, 8.5, 9.1], "optB88-vdW": [-0.3, 0.46, 8.1, 8.8, 9.4], "RPBE": [-0.5, 0.29, 9.8, 10.3, 10.6], "bonds_at_the_saddle": "H–H 0.98 Å, H–O 1.30 Å", "log10_prefactor": 12.8}, {"step": "2 OH* → H2O* + O*", "times": "2", "rev-vdW-DF2": [0.44, 0.44, 8.8, 9.7, 10.4], "r²SCAN+rVV10": [0.56, 0.56, 7.6, 8.7, 9.5], "optB88-vdW": [0.51, 0.51, 8.1, 9.1, 9.9], "RPBE": [0.54, 0.54, 7.8, 8.9, 9.7], "bonds_at_the_saddle": "O–H 1.13 Å, H–O 1.32 Å", "log10_prefactor": 13.6}, {"step": "H2O* → H2O(g)", "times": "2", "rev-vdW-DF2": [0.77, 0.77, 7.4, 8.6, 9.5], "r²SCAN+rVV10": [0.89, 0.89, 6.1, 7.6, 8.6], "optB88-vdW": [0.77, 0.77, 7.4, 8.7, 9.5], "RPBE": [0.41, 0.41, 11.2, 11.8, 12.2], "log10_prefactor": 15.4}, {"step": "H* + O* → OH*", "times": "2", "rev-vdW-DF2": [0.62, 1.49, -1.9, 0.8, 2.7], "r²SCAN+rVV10": [0.64, 1.62, -3.3, -0.3, 1.7], "optB88-vdW": [0.6, 1.54, -2.4, 0.4, 2.3], "RPBE": [0.4, 1.41, -1.1, 1.5, 3.3], "bonds_at_the_saddle": "O–H 1.35 Å", "log10_prefactor": 13.9}]}]}, "competing_reactions": {"fastest_steps_of_each_reactant_and_ligand": {"MoO2I2*": [{"step": "MoO2I2* → MoO2* + 2 I*, with no saddle by assumption", "note": "Many starts of MoO2I2* fell apart as they relaxed on the learned potential PET-MAD, so the simulation lets it split and rejoin with no saddle, beside any path that has one. DFT didn't test that.", "reaction_energy_eV": {"rev-vdW-DF2": -0.57, "r²SCAN+rVV10": -0.66, "optB88-vdW": -0.58, "RPBE": -0.61}}, {"step": "MoO2I2* → MoO2I* + I*", "values": "as above"}, {"step": "MoO2I2* → MoOI2* + O*", "rev-vdW-DF2": [0.14, 0.62, 6.5, 7.7, 8.5], "r²SCAN+rVV10": [0.14, 0.7, 5.6, 6.9, 7.9], "optB88-vdW": [0.2, 0.64, 6.3, 7.5, 8.3], "RPBE": [0.33, 0.5, 7.8, 8.7, 9.4], "bonds_at_the_saddle": "Mo–O 2.89 Å", "log10_prefactor": 13.1}, {"step": "MoO2I2* → MoO2I2(g)", "rev-vdW-DF2": [7.29, 7.29, -58.4, -45.0, -35.6], "r²SCAN+rVV10": [8.03, 8.03, -66.3, -51.6, -41.2], "optB88-vdW": [7.18, 7.18, -57.2, -44.1, -34.8], "RPBE": [5.27, 5.27, -36.9, -27.3, -20.5], "log10_prefactor": 19.1}], "H2*": [{"step": "H2* → H2(g)", "rev-vdW-DF2": [0.22, 0.22, 12.4, 12.7, 12.9], "r²SCAN+rVV10": [0.3, 0.3, 11.6, 12.0, 12.3], "optB88-vdW": [0.19, 0.19, 12.8, 13.0, 13.1], "RPBE": [0.03, 0.03, 13.0, 13.1, 13.1], "log10_prefactor": 14.7}, {"step": "H2* → 2 H*", "rev-vdW-DF2": [-0.9, 0.1, 12.6, 12.6, 12.7], "r²SCAN+rVV10": [-1.05, 0.07, 12.9, 12.9, 12.9], "optB88-vdW": [-0.91, 0.12, 12.4, 12.5, 12.5], "RPBE": [-0.9, 0.1, 12.6, 12.6, 12.7], "bonds_at_the_saddle": "H–H 1.21 Å", "log10_prefactor": 13.5}, {"step": "H2* + O* → OH* + H*", "values": "as above"}]}, "the_precursor_alone": {"about": "One dose and purge of the precursor on the clean face at 400 °C, in rev-vdW-DF2's simulation.", "gases_given_off_less_taken_up_per_nm2": {"MoO2I2(g)": -9.2, "I2(g)": 9.1, "I(g)": 0.12}, "left_on_each_nm2": {"MoO2*": 6.5, "O*": 3.6, "Mo*": 0.97, "MoO3*": 0.62}, "doubt": "For its gases to leave at 400 °C, the model's crowding has to weaken their binding: I2's by at least 3.1 eV. On a real face they may stay, or react in another way.", "one_of_its_routes": "MoO2I2(g) → MoO2* + I2(g)", "steps": [{"step": "MoO2I2(g) → MoO2I2*", "values": "as above"}, {"step": "MoO2I2* → MoO2I* + I*", "values": "as above"}, {"step": "MoO2I* → MoO2* + I*", "values": "as above"}, {"step": "2 I* → I2(g)", "values": "as above"}]}, "by_thermodynamics": {"about": "Each reactant's most favourable overall reaction by itself or with the film, whatever its rate, among the calculated solids and this network's gases, by rev-vdW-DF2's free energy at 300 °C.", "MoO2I2": {"reaction": "Mo(s) + MoO2I2(g) → MoI2(s) + MoO2(s)", "electronic energy, and free energy at 200, 300 and 400 °C with each gas at 1 bar, in eV": {"rev-vdW-DF2": [-2.69, -1.48, -1.24, -1.01], "r²SCAN+rVV10": [-3.13, -1.92, -1.68, -1.45], "optB88-vdW": [-2.95, -1.74, -1.5, -1.27], "RPBE": [-0.73, 0.47, 0.71, 0.95]}, "agreement": "The functionals disagree on the sign at 300 °C, where they differ by up to 2.39 eV, or 186% of its mean size."}, "O2": {"reaction": "Mo(s) + O2(g) → MoO2(s)", "electronic energy, and free energy at 200, 300 and 400 °C with each gas at 1 bar, in eV": {"rev-vdW-DF2": [-6.27, -5.32, -5.13, -4.94], "r²SCAN+rVV10": [-6.48, -5.53, -5.34, -5.15], "optB88-vdW": [-6.56, -5.61, -5.42, -5.23], "RPBE": [-5.19, -4.23, -4.04, -3.86]}, "agreement": "The functionals agree on the sign at 300 °C, where they differ by up to 1.38 eV, or 28% of its mean size."}, "H2": "none"}, "decomposition_in_the_gas": {"method": "Single points in Gaussian bases in our DFT code, on PBE0-D3(BJ) structures, for the single steps that a search with the learned potential OrbMol-v2 found likeliest. Saddles have transition-state theory's rates, and bonds that break without one a ceiling, from rejoining at every collision. The rates are for 10 Pa of the vapour in 100 Pa of N2, and are forward ones alone, so less is lost where the products rejoin. Surfaces, chains and routes of several steps aren't counted, and can be far faster. Against 5 measured rates of silanes' and aluminium alkyls' eliminations at high pressure, the rates were off by a mean factor of 18.1 in ωB97M-V, 19.8 in PBE0-D3(BJ) and 86.0 in r²SCAN-D4. As free-energy barriers, in ωB97M-V, 8 differences between them of over 0.2 eV (0.68 on average) were 29% off, and 100% had the right sign. So ωB97M-V missed our pass mark (tenfold, with differences under 50% off and 85% right in sign). No transition metal's rate was checked, nor the slowing at low pressure. These rates aren't in the simulation.", "MoO2I2": {"fastest_at_400_°C": "MoO2I2 → MoO2I + I", "log10 of a ceiling on the calculated channels' forward rate per second at 200, 300 and 400 °C": {"ωB97M-V": [-12.8, -8.4, -5.3], "PBE0-D3(BJ)": [-15.4, -10.5, -7.0], "r²SCAN-D4": [-16.6, -11.4, -7.8], "ωB97M(2)": [-16.1, -11.0, -7.5], "CCSD(T)": [-15.3, -10.3, -6.9]}}, "O2": {"fastest_at_400_°C": "O2 → 2 O", "log10 of a ceiling on the calculated channels' forward rate per second at 200, 300 and 400 °C": {"ωB97M-V": [-48.3, -38.7, -32.0], "PBE0-D3(BJ)": [-49.1, -39.4, -32.5], "r²SCAN-D4": [-51.4, -41.2, -34.1], "ωB97M(2)": [-47.9, -38.4, -31.7], "CCSD(T)": [-45.8, -36.6, -30.2]}}, "H2": {"fastest_at_400_°C": "H2 → 2 H", "log10 of a ceiling on the calculated channels' forward rate per second at 200, 300 and 400 °C": {"ωB97M-V": [-39.8, -31.6, -25.8], "PBE0-D3(BJ)": [-38.0, -30.1, -24.5], "r²SCAN-D4": [-39.4, -31.3, -25.6], "ωB97M(2)": [-39.8, -31.6, -25.8], "CCSD(T)": [-40.2, -31.9, -26.1]}}}}, "simulated_growth": {"about": "Simulated every 25 °C. Growth is the metal's atoms a nm² in the last cycle, and counts from 0.15. It's unlimited, as in chemical vapour deposition, if it's over 30 or if a dose of the precursor by itself still deposits over a quarter as much after 200 to 1,900 s of it, on the shared steps, which lack any traps or routes that this cycle's add. That deposit may then still be changing, by tenfold or more. What one reactant deposits otherwise is named at about that share, and etching is a net loss of the metal. Such rates assume an endless supply of gas. Self-limited growth needn't be saturated, since the cycle may clear the residues that stop a reactant by itself. A window is where growth is self-limited, the metal's share of the deposit is within 9 at.% of the film's, the precursor doesn't go on depositing with its residues, and no foreign solid is named. One is named only if it's favoured at the end of every dose (in unlimited growth, of the precursor's), among the elements and the incomplete set of compounds, nearly all binary, that were calculated. The face also has to hold over one atom a nm² of each of its foreign elements, even if only in whole ligands, so a solid may be favoured within a window too. Of several, the one that gains most for each of its atoms is named, though another may be more stable. Where the cycles swing, and no solid passes that test in all of them, one that passes it in over half of them is named. All four functionals put every checked deposition from a halide, a carbonyl or RuO4 too far uphill, by about half of its enthalpy's mean size, so a lack of growth, or etching, may be false even where they agree.", "doubt": "MoO2 or MoO2I or MoO3 leaves as fast as its vapour pressure in the model allows at 500 to 550 and 625 to 650 °C in rev-vdW-DF2; 550 °C in r²SCAN+rVV10; 525 to 650 °C in optB88-vdW; 325 to 350 and 625 to 650 °C in RPBE. That rate is an upper bound, and the pressure can be several powers of ten off, so any etching, onset or end of growth there is unsure. In rev-vdW-DF2 MoO2I2's dose is over 10,000 times its vapour pressure at 50 to 75 °C, so it would probably just condense there. The model doesn't let it, so any growth there may be false. At 400 °C in r²SCAN+rVV10 the cycles don't settle, but swing, and their mean is given. Such swings need the model's uniform layer, and may not be real. Up to 400 °C the film is etched as MoO3 in only some functionals (325 to 400 °C in RPBE), so that may be their error. At 325 °C that gas's vapour pressure is about 1e-17 Pa in rev-vdW-DF2, 1e-21 Pa in r²SCAN+rVV10, 1e-19 Pa in optB88-vdW and 1e-6 Pa in RPBE. In rev-vdW-DF2 at 300 to 650 °C the cycles leave over 1.5 units of adsorbed oxide on each nm². Its crowding is from DFT's layers, which from 5 or 6 units a nm² are two storeys of linked oxide, so a real face may go on oxidising. Those curves are unsure among O*, and any oxyhalides keep their footprints. Near or below the simulated amounts of O*, DFT's layers rebuild the face or react, so their saturation is unsure, and a real face may go on reacting.", "rev-vdW-DF2": {"outcomes": {"50 to 225 °C": "no growth of Mo, with solid MoO2 favoured", "250 to 350 °C": "no growth of Mo, with solid MoO2 favoured; the precursor by itself deposits more if its residues can form MoO2", "375 °C": "self-limited growth, with solid MoO2 favoured; the precursor by itself deposits more if its residues can form MoO2", "400 to 650 °C": "self-limited growth; the precursor by itself deposits more if its residues can form MoO2"}, "°C": [100, 150, 200, 250, 300, 350, 400], "Mo in a cycle": [0, 0, 0, 0, 0, 0, 4.3], "Mo from the precursor alone": [0, 0, 0.01, 0, 0, 0, 0], "the same if its residues can form solids": [0, 0, 0.016, 0.87, 4.8, 34, 220], "at_350_°C_where_the_cycles_give_no_growth": {"left_on_each_nm2": {"MoO2*": 7.6, "O*": 7.0, "Mo*": 0.72}}}, "r²SCAN+rVV10": {"outcomes": {"50 to 275 °C": "no growth of Mo, with solid MoO2 favoured", "300 to 375 °C": "no growth of Mo, with solid MoO2 favoured; the precursor by itself deposits more if its residues can form MoO2", "400 °C": "self-limited growth, with solid MoO2 favoured; the precursor by itself deposits more if its residues can form MoO2", "425 to 450 °C": "self-limited growth; the precursor by itself deposits more if its residues can form MoO2", "475 to 650 °C": "self-limited growth"}, "°C": [100, 150, 200, 250, 300, 350, 400], "Mo in a cycle": [0, 0, 0, 0, 0, 0, 0.37], "Mo from the precursor alone": [0, 0, 0, 0.017, 0, 0, 0], "the same if its residues can form solids": [0, 0, 0, 0.008, 1.2, 6.9, 41], "where_the_layer_swings_from_cycle_to_cycle_so_that_the_last_ones'_mean_is_given": "400 °C", "at_375_°C_where_the_cycles_give_no_growth": {"left_on_each_nm2": {"O*": 12, "MoO2*": 5.3, "Mo*": 0.47}}}, "optB88-vdW": {"outcomes": {"50 to 200 °C": "no growth of Mo, with solid MoO2 favoured", "225 to 425 °C": "no growth of Mo, with solid MoO2 favoured; the precursor by itself deposits more if its residues can form MoO2", "450 to 475 °C": "self-limited growth, with solid MoO2 favoured; the precursor by itself deposits more if its residues can form MoO2", "500 to 600 °C": "self-limited growth; the precursor by itself deposits more if its residues can form MoO2", "625 to 650 °C": "self-limited growth"}, "°C": [100, 150, 200, 250, 300, 350, 400], "Mo in a cycle": [0, 0, 0, 0, 0, 0, 0], "Mo from the precursor alone": [0, 0, 0.015, 0, 0, 0, 0], "the same if its residues can form solids": [0, 0, 0.029, 0.65, 3.8, 29, 180], "at_400_°C_where_the_cycles_give_no_growth": {"left_on_each_nm2": {"O*": 9.0, "MoO2*": 6.7, "Mo*": 1.2}, "most_limiting_step": "OH* + H* → H2O*, in the dose and purge of H2. Its barrier on the bare face is 1.59 eV. Made ten times faster both ways, it raises the growth a few cycles later from -8.6e-08 to 2, the most of 5 tried that pile up no residue. Over the last 20 of 200 more cycles the mean growth is 2 with that haste, and 2.4e-09 without."}}, "RPBE": {"outcomes": {"50 to 300 °C": "no growth of Mo, with solid Mo4O11 favoured", "325 to 350 °C": "etching, with solid Mo4O11 favoured", "375 to 650 °C": "etching"}, "°C": [100, 150, 200, 250, 300, 350, 400], "Mo in a cycle": [0, 0, 0, 0, 0.033, -2.5, -3.9], "Mo from the precursor alone": [0, 0, 0, 0, 0, -0.012, -0.069], "still_changing_in_the_last_cycle": "300 °C", "at_300_°C_where_the_cycles_give_no_growth": {"left_on_each_nm2": {"O*": 8.7, "MoO2*": 6.8, "Mo*": 1.1}}}, "rev-vdW-DF2, if every adsorbate crowds every other": {"50 to 225 °C": "no growth of Mo, with solid MoO2 favoured", "250 to 625 °C": "no growth of Mo, with solid MoO2 favoured; the precursor by itself deposits more if its residues can form MoO2", "650 °C": "self-limited growth; the precursor by itself deposits more if its residues can form MoO2"}, "rev-vdW-DF2, if a metal atom can join or leave the film with one halogen, as at a kink": {"50 to 225 °C": "no growth of Mo, with solid MoO2 favoured", "250 to 350 °C": "no growth of Mo, with solid MoO2 favoured; the precursor by itself deposits more if its residues can form MoO2", "375 °C": "self-limited growth, with solid MoO2 favoured; the precursor by itself deposits more if its residues can form MoO2", "400 to 650 °C": "self-limited growth; the precursor by itself deposits more if its residues can form MoO2"}}, "one_simulated_cycle": {"about": "Cycle 4 of rev-vdW-DF2's simulation at 400 °C, on each nm². Only the largest amounts are given.", "doses": [{"dose": "MoO2I2", "gases_given_off_less_taken_up": {"MoO2I2(g)": -4.3, "I2(g)": 4.2, "I(g)": 0.089}, "left_after_its_purge": {"MoO2*": 7.2, "O*": 3.6, "Mo*": 0.97, "MoO3*": 0.3}}, {"dose": "O2", "gases_given_off_less_taken_up": {"O2(g)": -2.2}, "left_after_its_purge": {"O*": 8.3, "MoO2*": 7.5, "Mo*": 0.97}}, {"dose": "H2", "gases_given_off_less_taken_up": {"H2(g)": -13, "H2O(g)": 13}, "left_after_its_purge": {"MoO2*": 3.2, "O*": 3.0, "Mo*": 0.97, "MoO3*": 0.3}}]}, "simulated_window_up_to_400_°C": {"rev-vdW-DF2": "none", "r²SCAN+rVV10": "none", "optB88-vdW": "none", "RPBE": "none", "agreement": "No functional has one.", "rev-vdW-DF2, if every adsorbate crowds every other": "none", "rev-vdW-DF2, if the steps whose tops weren't found have no barrier": "none", "rev-vdW-DF2, if a metal atom can join or leave the film with one halogen, as at a kink": "none", "self-limited growth, without the window's other conditions": {"rev-vdW-DF2": "375 to 400 °C", "r²SCAN+rVV10": "400 °C", "optB88-vdW": "none", "RPBE": "none"}}}